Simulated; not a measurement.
{"formula": "FrGdTe4", "space_group": "P4/nbm", "property": "refractive index and optical absorption", "method": {"name": "r²SCAN+rVV10 by independent particles, moved to HSE06's gap, without excitons, local fields, phonons or spin–orbit coupling", "program": "dft", "known_error": "We have no test on magnets, and in our tests on 54 other crystals with direct gaps over 1.2 eV, it missed the refractive index measured below the gap by 3% on average."}, "notes": ["Spin–orbit coupling, which is left out, may change the gap and this spectrum.", "The remaining notes are on the crystal's structure and ground state.", "Nearly all the compounds of Fr from which the hull is built are copies of like elements' compounds, so a missing competing phase is likelier than usual.", "r²SCAN+rVV10 can choose the wrong magnetic order, or give one to a crystal that really has none."], "caution": "Some of these results are doubtful; see the notes after them.", "structure": {"origin_choice": 2, "cell": {"a": 6.884, "c": 9.603}, "sites": [["Fr", "2a", 0.25, 0.25, 0], ["Gd", "2b", 0.25, 0.25, 0.5], ["Te", "8m", 0.1062, 0.8938, 0.3087]], "relaxed_in": "r²SCAN+rVV10", "starting_structure": "a guess, made by putting other elements into another crystal's structure, with its cell estimated from like compounds, by learned potentials and a fit to DFT's volumes"}, "values": {"refractive_index_at_long_wavelengths": 3.0, "electronic_permittivity": 8.98, "refractive_index_at_589_nm": 3.83, "refractive_index_at_589_nm_by_polarisation": {"across c": 4.33, "along c": 2.59}, "birefringence_at_long_wavelengths": 0.808, "birefringence_at_589_nm": 1.74, "abbe_number": null, "onset_of_direct_absorption_at_1_per_μm_eV": 1.73, "onset_above_band_gap_eV": 0.96, "onset_of_direct_absorption_at_10_per_μm_eV": 1.89, "direct_absorption_at_589_nm_per_μm": 15, "efficiency_of_an_ideal_solar_cell_0.5_μm_thick_by_direct_absorption_percent": 11.7}, "ground_state": {"method": "r²SCAN+rVV10", "program": "dft", "energy_above_hull_meV_per_atom": 0, "magnetic_order": "antiferromagnetic"}, "notes_on_the_results": {"notes": ["Every transition is moved up by 0.27 eV, which makes the least direct gap 0.90 eV, as in HSE06. The band gap in HSE06 is 0.78 eV, and without phonons nothing is absorbed between the two.", "The transition across r²SCAN+rVV10's least direct gap is forbidden or nearly so: its Kane energy 2|p|²/m is under 0.01 eV. The first transition at that point whose mean Kane energy is 1 eV or more lies 1.42 eV higher.", "Direct absorption that is under 1 per μm, but can still matter in a thick piece, begins at the least direct gap of 0.90 eV.", "Some polarisation reaches 1 per μm at 1.62 eV, and at 1.86 eV all of them do, a spread of 0.24 eV. By axis, it is first reached at 1.70 eV across c and 1.86 eV along c.", "Up to 8 eV, the mean ε₂, smoothed by 0.1 eV, has peaks of 11 at 3.0 eV and 10 at 3.7 eV.", "Light of 589 nm lies above the direct gap, so the index there is the real part of a complex one, which we haven't tested and which can change fast with the wavelength. The mean index doesn't rise from 656 nm to 486, where it is 3.88 and 3.47, so it has no Abbe number.", "Sunlight (AM1.5G) offers 56.0 mA/cm² above the band gap of 0.78 eV, of which a film 500 nm thick on a mirror, with no reflection at its front, absorbs 26.7 by direct transitions. With only the radiative loss of a perfect absorber with that gap, a film's efficiency would be 11.7%.", "In a magnet one shift for all transitions is crude, and those within an ion's own shell, which colour many such crystals, are missing. Local fields, which are strong in a molecule or a molecular ion, would lower the index most along its bonds, and can halve the birefringence. If p, d or f levels of Te form a band edge, spin–orbit coupling mixes them, which can brighten a weak or forbidden transition, though not one that parity forbids, and can shrink the spread between polarisations. r²SCAN+rVV10 misplaces the f levels of Gd, so the transitions from or to them are unreliable.", "The order of its spins splits polarisations that the given structure makes alike, so the spread of the onsets is unsure, and the birefringence may owe something to that order.", "The onsets share the error of HSE06's gap. In our tests on 27 semiconductors to which it gave under 1 eV, HSE06 missed the measured gap by 0.2 eV on average.", "The remaining notes are on the crystal's structure and ground state.", "In r²SCAN+rVV10, a gap as narrow as this crystal's is often half the real one, or less."]}, "run_times": {"this_property": ["HSE06 single point with band energies, 2 runs (24 atoms, 4 k-points, bands at 2 k-points, spin-polarised): 42 to 49 s each on 32 vCPUs (Intel Xeon).", "PBEsol+U single point, 2 runs (24 atoms, 4 k-points, spin-polarised): 48 s to 2.3 min each on 4 vCPUs (Intel Xeon).", "PBEsol+U search for the lowest filling of the orbitals (24 atoms, 4 k-points, spin-polarised, light settings): 4.5 min on 4 vCPUs (Intel Xeon).", "r²SCAN+rVV10 single point with independent-particle optics, 2 runs (24 atoms, 48 k-points, spin-polarised): 3.3 min (1 k-point for the optics, 90 empty bands) and 2.0 h (201 empty bands, k·p interpolation between the k-points) on 16 vCPUs (Intel Xeon).", "Together these used 35 vCPU-hours."]}}